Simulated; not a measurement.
{"series": "Loss of an alkene from OEt in Hf(OEt)Z3, in the gas", "what_changes": "the ligand Z, which stays", "about": "These values are gathered from the members' own records, and the series may have further members that aren't given here. A pair of members is compared in the methods that have both. The methods disagree on it if two put it in opposite orders, each by more than any stated margin, and it's otherwise too close to tell if one is within that margin. Signs are counted likewise. A percentage is null where the mean size is within the margin. Agreement between methods doesn't show that they're right.", "quantities": [{"quantity": "the reaction's enthalpy at 298 K, in kJ/mol", "methods_and_checks": ["Single points, in Gaussian bases, on PBE0-D3(BJ) structures, with shared vibrational and spin–orbit terms. CCSD(T) is in a triple-zeta basis, with MP2's correction to quadruple zeta. A member may never have been made. The check that follows covers only the members that are marked as within it. On 16 measured enthalpies of reductive elimination (of H2, CH4, SiH4 or a halogen, mostly from groups 13 and 14), ωB97M-V is off by a mean of 11 kJ/mol (3.7%), and passes the marks that were set beforehand."], "members": [{"member": "HfCl3(OEt) (Z = Cl)", "ωB97M-V": 69.2, "PBE0-D3(BJ)": 84.3, "r²SCAN-D4": 77.6, "ωB97M(2)": 75.4, "CCSD(T)": 68.4}, {"member": "Hf(NMe2)3(OEt) (Z = NMe2, dimethylamido)", "ωB97M-V": 62.0, "PBE0-D3(BJ)": 76.4, "r²SCAN-D4": 69.1, "ωB97M(2)": 65.4, "CCSD(T)": 59.8}, {"member": "Hf(OMe)3(OEt) (Z = OMe, methoxo)", "ωB97M-V": 60.4, "PBE0-D3(BJ)": 75.0, "r²SCAN-D4": 68.0, "ωB97M(2)": 64.2, "CCSD(T)": 58.4}, {"member": "Hf(OEt)4 (Z = OEt, ethoxo)", "ωB97M-V": 60.5, "PBE0-D3(BJ)": 74.5, "r²SCAN-D4": 67.8, "ωB97M(2)": 64.3, "CCSD(T)": 58.6}], "agreement": {"margin": 4.0, "all methods": {"on_each_member's_sign": {"agree": 4, "disagree": 0}, "on_each_pair's_order": {"agree": 3, "disagree": 0, "too_close_to_tell": 3}}, "PBE0-D3(BJ) against ωB97M-V": {"on_each_member's_sign": {"agree": 4, "disagree": 0}, "on_each_pair's_order": {"agree": 3, "disagree": 0, "too_close_to_tell": 3}, "mean_difference": 14.5, "mean_absolute_difference_as_percent_of_the_mean_size": 23.0, "mean_absolute_difference_in_changes_between_members_as_percent_of_their_mean_size": 12.5}, "r²SCAN-D4 against ωB97M-V": {"on_each_member's_sign": {"agree": 4, "disagree": 0}, "on_each_pair's_order": {"agree": 3, "disagree": 0, "too_close_to_tell": 3}, "mean_difference": 7.6, "mean_absolute_difference_as_percent_of_the_mean_size": 12.1, "mean_absolute_difference_in_changes_between_members_as_percent_of_their_mean_size": 15.1}, "ωB97M(2) against ωB97M-V": {"on_each_member's_sign": {"agree": 4, "disagree": 0}, "on_each_pair's_order": {"agree": 3, "disagree": 0, "too_close_to_tell": 3}, "mean_difference": 4.3, "mean_absolute_difference_as_percent_of_the_mean_size": 6.8, "mean_absolute_difference_in_changes_between_members_as_percent_of_their_mean_size": 30.1}, "CCSD(T) against ωB97M-V": {"on_each_member's_sign": {"agree": 4, "disagree": 0}, "on_each_pair's_order": {"agree": 3, "disagree": 0, "too_close_to_tell": 3}, "mean_difference": -1.72, "mean_absolute_difference_as_percent_of_the_mean_size": 2.7, "mean_absolute_difference_in_changes_between_members_as_percent_of_their_mean_size": 15.4}}}, {"quantity": "the saddle point's enthalpy over the separate reactants at 298 K, in kJ/mol", "methods_and_checks": ["Single points, in Gaussian bases, on PBE0-D3(BJ) structures, with shared vibrational and spin–orbit terms. CCSD(T) is in a triple-zeta basis, with MP2's correction to quadruple zeta. A member may never have been made. The check that follows covers only the members that are marked as within it. A check on 9 measured activation energies (of β-hydride elimination from alkyls of B, Al and Ga, and of the decay of SiH4, Si2H6 and GeH4) missed its marks, as only 5 gave a saddle in PBE0. With ωB97M-V added for such saddles, 9 of the same cases give one, and ωB97M-V is off by a mean of 10 kJ/mol (6.3%), and most on Si2H6, whose saddle lies under its products. Its changes between like molecules are 83% off, and too few are clear for a verdict."], "members": [{"member": "HfCl3(OEt) (Z = Cl)", "ωB97M-V": 257.7, "PBE0-D3(BJ)": 256.6, "r²SCAN-D4": 241.0, "ωB97M(2)": 254.8, "CCSD(T)": 261.3}, {"member": "Hf(NMe2)3(OEt) (Z = NMe2, dimethylamido)", "ωB97M-V": 276.9, "PBE0-D3(BJ)": 273.0, "r²SCAN-D4": 259.5, "ωB97M(2)": 276.6, "CCSD(T)": 280.2}, {"member": "Hf(OMe)3(OEt) (Z = OMe, methoxo)", "ωB97M-V": 275.1, "PBE0-D3(BJ)": 271.4, "r²SCAN-D4": 256.5, "ωB97M(2)": 274.8, "CCSD(T)": 279.6}, {"member": "Hf(OEt)4 (Z = OEt, ethoxo)", "ωB97M-V": 274.9, "PBE0-D3(BJ)": 271.2, "r²SCAN-D4": 256.5, "ωB97M(2)": 274.5, "CCSD(T)": 279.3}], "agreement": {"margin": 4.0, "all methods": {"on_each_member's_sign": {"agree": 4, "disagree": 0}, "on_each_pair's_order": {"agree": 3, "disagree": 0, "too_close_to_tell": 3}}, "PBE0-D3(BJ) against ωB97M-V": {"on_each_member's_sign": {"agree": 4, "disagree": 0}, "on_each_pair's_order": {"agree": 3, "disagree": 0, "too_close_to_tell": 3}, "mean_difference": -3.1, "mean_absolute_difference_as_percent_of_the_mean_size": 1.1, "mean_absolute_difference_in_changes_between_members_as_percent_of_their_mean_size": 14.5}, "r²SCAN-D4 against ωB97M-V": {"on_each_member's_sign": {"agree": 4, "disagree": 0}, "on_each_pair's_order": {"agree": 3, "disagree": 0, "too_close_to_tell": 3}, "mean_difference": -17.8, "mean_absolute_difference_as_percent_of_the_mean_size": 6.6, "mean_absolute_difference_in_changes_between_members_as_percent_of_their_mean_size": 11.6}, "ωB97M(2) against ωB97M-V": {"on_each_member's_sign": {"agree": 4, "disagree": 0}, "on_each_pair's_order": {"agree": 3, "disagree": 0, "too_close_to_tell": 3}, "mean_difference": -0.975, "mean_absolute_difference_as_percent_of_the_mean_size": 0.4, "mean_absolute_difference_in_changes_between_members_as_percent_of_their_mean_size": 13.7}, "CCSD(T) against ωB97M-V": {"on_each_member's_sign": {"agree": 4, "disagree": 0}, "on_each_pair's_order": {"agree": 3, "disagree": 0, "too_close_to_tell": 3}, "mean_difference": 3.95, "mean_absolute_difference_as_percent_of_the_mean_size": 1.5, "mean_absolute_difference_in_changes_between_members_as_percent_of_their_mean_size": 7.6}}}]}